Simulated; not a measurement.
{"formula": "Li2AgP2O7", "space_group": "C2/c", "property": "electric field gradients and quadrupole couplings", "method": {"name": "r²SCAN", "program": "dft", "known_error": "In our tests on 74 crystals, none a known magnet or with a U, 83 quadrupole couplings lay typically 10% from the measured ones, but small ones can be far off, and in four salts with nearly degenerate d orbitals Fe's Mössbauer splittings were mostly 1.6 to 3 times too large."}, "notes": ["The gradients are for atoms at rest. Vzz is the tensor's principal value of largest size. A coupling is the size of eQVzz/h, for the isotope's tabulated quadrupole moment Q (Stone, IAEA, INDC(NDS)-0833, 2021). A site's number counts its element's sites in the structure's order.", "The gradients are those of the magnetic state, whose order, uneven filling of the orbitals or slight distortion can give a site a gradient or an asymmetry that the structure's symmetry forbids. Where it makes a site's atoms differ, the largest is given. An NQR line leaves out the hyperfine field of that order, which would split it.", "The remaining notes are on the crystal's structure and ground state.", "r²SCAN can choose the wrong magnetic order, or give one to a crystal that really has none."], "caution": "Some of these results are doubtful; see the notes after them.", "values": {"sites": {"Li": {"Vzz_1e21_V_per_m2": -0.07, "asymmetry": 0.69, "Vzz_axis": "at 31° to its shortest bond (to O)", "isotope": "7Li", "quadrupole_coupling_size_MHz": 0.067, "highest_NQR_line_MHz": 0.036}, "Ag": {"Vzz_1e21_V_per_m2": 1.8, "asymmetry": 0.1}, "P": {"Vzz_1e21_V_per_m2": 5.83, "asymmetry": 0.49}, "O1": {"Vzz_1e21_V_per_m2": 12.9, "asymmetry": 0.53, "isotope": "17O", "quadrupole_coupling_size_MHz": 7.97, "highest_NQR_line_MHz": 2.28}, "O2": {"Vzz_1e21_V_per_m2": 9.86, "asymmetry": 0.64, "isotope": "17O", "quadrupole_coupling_size_MHz": 6.1, "highest_NQR_line_MHz": 1.71}, "O3": {"Vzz_1e21_V_per_m2": 8.87, "asymmetry": 0.88, "isotope": "17O", "quadrupole_coupling_size_MHz": 5.49, "highest_NQR_line_MHz": 1.48}, "O4": {"Vzz_1e21_V_per_m2": 8.34, "asymmetry": 0.15, "isotope": "17O", "quadrupole_coupling_size_MHz": 5.16, "highest_NQR_line_MHz": 1.54}}}, "structure": {"cell": {"a": 15.496, "b": 5.063, "c": 8.835, "beta": 115.65}, "sites": [["Li", "8f", 0.1913, 0.1433, 0.0515], ["Ag", "4a", 0, 0, 0], ["P", "8f", 0.1046, 0.3711, 0.3148], ["O", "4e", 0, 0.5087, 0.25], ["O", "8f", 0.1089, 0.1555, 0.4392], ["O", "8f", 0.1105, 0.2527, 0.1596], ["O", "8f", 0.1767, 0.4132, 0.8891]], "relaxed_in": "r²SCAN", "starting_structure": "a guess, made by putting other elements into another crystal's structure, and relaxing or resizing it with learned potentials"}, "ground_state": {"method": "r²SCAN", "program": "dft", "energy_above_hull_meV_per_atom": 0, "magnetic_order": "antiferromagnetic"}, "notes_on_the_results": {"notes": ["Where the asymmetry is near 1, Vzz's sign and axis say little.", "The remaining notes are on the crystal's structure and ground state.", "Without a U, the gap in r²SCAN of a compound with moments on an open d shell can be several times too narrow."]}, "run_times": {"this_property": ["r²SCAN single point with electric field gradients (24 atoms, 135 k-points, spin-polarised): 59 s on 16 vCPUs (Intel Xeon)."]}}